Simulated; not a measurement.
{"formula": "YScNiCu", "space_group": "F-43m", "property": "plasma frequency and Fermi velocity", "method": {"name": "r²SCAN", "program": "The DFT code and BoltzTraP2 26.3.1", "known_error": "In our tests on 28 metals, its plasma frequencies missed the measured ones by 13% in the median and were mostly too high, most of all in the magnets Fe and FeSn, at 1.7 and 2.6 times the measured."}, "notes": ["BoltzTraP2 interpolated the bands from 104 irreducible k-points. The sums over the Fermi surface are at 300 K, without spin–orbit coupling. The plasma frequency is Drude's, unscreened. All electrons are taken to have one mean free path λ, which isn't calculated. Correlations that make electrons heavier are left out."], "structure": {"cell": {"a": 6.616}, "sites": [["Y", "4a", 0, 0, 0], ["Sc", "4b", 0.5, 0.5, 0.5], ["Ni", "4c", 0.25, 0.25, 0.25], ["Cu", "4d", 0.75, 0.75, 0.75]], "relaxed_in": "r²SCAN", "starting_structure": "a calculated one from the Alexandria database"}, "values": {"plasma_frequency_eV": 5.3, "rms_fermi_velocity_1e5_m_per_s": 5.19, "resistivity_times_mean_free_path_1e-16_ohm_m2": 9.41}, "ground_state": {"method": "r²SCAN", "program": "dft", "energy_above_hull_meV_per_atom": 70, "magnetic_order": "none"}, "notes_on_the_results": {"notes": ["On their own k-mesh, these sums have 0.72 states per eV and atom at the Fermi level."]}, "run_times": {"this_property": ["r²SCAN single point with band energies, 3 runs (4 atoms, 9×9×9 k-mesh): from 11 s (bands at 104 k-points) to 42 s (bands at 320 k-points) on 4 vCPUs (Intel Xeon), summing to 65 s.", "BoltzTraP2, band interpolation and Boltzmann transport, 2 runs (4 atoms, 3 bands): 8 s (45 irreducible k-points) and 8 s (104 irreducible k-points) on 4 vCPUs (AMD EPYC).", "Together these used 5.4 vCPU-minutes."]}}